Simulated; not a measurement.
{"conductor": "W (bcc)", "boundary": "Σ3 (112)[1-10] symmetric tilt boundary (the coherent twin)", "disorientation_deg": 60.0, "guest": "P", "series": ["The resistance that guests add to the Σ3 (112)[1-10] symmetric tilt boundary of W (bcc)", "The resistance that P adds to conductors' grain boundaries"], "method": "Landauer transmission at zero bias between two semi-infinite perfect crystals, from plane-wave PAW DFT in our DFT code, in r²SCAN, PBEsol, LAK (the meta-GGA of Lebeda, Aschebrock and Kümmel) and PBEsol+SOC (with spin–orbit coupling), all on one structure. The junction's potential comes from a slab of 39 atoms, with about 15 Å or more of each crystal, k-points that span 38 Å or more, a Gaussian smearing of 0.1 eV and no search for lower electronic states. Each crystal's potential comes from a bulk run of its own. The plane waves fade out smoothly around 330 eV in r²SCAN, 330 eV in PBEsol, 570 eV in LAK and 330 eV in PBEsol+SOC. The conductance per area, G, is averaged over the electrons' energies at 300 K, with the atoms at rest, and is summed over 2,814 inequivalent k-points in r²SCAN, which the program refined. With G₁ and G₂ the perfect crystals' ballistic conductances, the specific resistance is 1/G − (1/G₁ + 1/G₂)/2, a formula that takes the arriving electrons' directions to be randomised. 1 fΩ m² is 10⁻¹⁵ Ω m². Those sizes and methods are of the cell with 8.13 guests per nm². The clean boundary has the same cutoffs, in its own repeat.", "structure_found_by": "The clean boundary is flat, ordered and at 0 K. 3,727 trials on interatomic potentials, ranked by the learned potential PET-MAD, proposed its forms. r²SCAN relaxed the best in a periodic bicrystal, whose boundaries are about 13 Å apart, and this is the lowest that ended soundly, or the simplest that ties with it. It was then set between two perfect crystals at r²SCAN's lattice, which were held at the offset of that bicrystal's grains, and r²SCAN relaxed the 19 Å between them again, in a slab with about 7 Å or more of each. At 1.36 guests per nm², a learned potential proposed the guest's sites, r²SCAN relaxed 4 of them, and the lowest sound one was taken. Each denser cell starts from that site in a smaller repeat, with no new search, so it needn't be the lowest form at its coverage, and whether it would form wasn't calculated. Every cell was relaxed as a bicrystal with guests at one of its two boundaries, whose grains could part and slide, and then between perfect crystals as the clean one was. The guests are an ordered array, and not a random one. The dilute guest had no moment over 0.1 μB, so no cell has spin.", "tests": "On 15 ordered grain boundaries in 11 conductors, 25 Å of each crystal in the slab changed the resistance by at most 0.5%. Relaxing a region about 10 Å thicker around each of those boundaries changed its resistance by at most 2%. As a second code, SIESTA with TBtrans repeated 200 of our smaller ordered boundaries in PBEsol, on the same structures and by the same formula. Of those, 95 had a guest, and 183 were drawn at random. It gave no result on 2 more. Our DFT code's whole resistance differed from SIESTA's by a median 1.3%, and by at most 20%. In seven null tests, in which the guest was the host's own atom in a shaken supercell, the resistance came within 1.5% of the clean boundary's, and our margin for a real change is twice that. Without the refined run, what the guests add in the main method moved by a median 0.2% of the clean boundary's resistance, and by at most 3%, in 51 cells of 19 cases. A null test at copper's coherent twin was then 3.6% off, so without that run the margin is 7% at a boundary that reflects under a tenth.", "lab_check": "We found no usable measurement of what a known amount of an impurity adds to a boundary's resistance. On elemental metals' clean boundaries this method missed its lab check, as in earlier studies, since real polycrystals resisted up to several times as much.", "the_dilute_site": {"about": "In r²SCAN, PBEsol and RPBE, on r²SCAN's structures, scaled to each method's lattice, at a fixed length and at 0 K. A negative energy favours the boundary over the guest's lowest site in the bulk. In 20 tests, twice the area moved such an energy by about 0.04 eV on average (3 to 6% of the mean size), and by 0.2 eV at most. The lab check above isn't of these energies.", "sort": "in place of W", "distance_from_the_boundary's_plane_A": 1.48, "segregation_energy_eV": {"r²SCAN": -0.73, "PBEsol": -0.58, "RPBE": -0.61}}, "by_coverage": [{"guests_per_nm2": 1.36, "guests'_spacing_along_their_rows_and_between_those_A": [9.0, 8.2], "doubts": ["Some of these results are doubtful; see the notes after them."], "results": {"r²SCAN": {"specific_resistance_fOhm_m2": 1.21, "conductance_per_fOhm_m2": 0.4163, "perfect_crystal's_ballistic_conductance_per_fOhm_m2": 0.838, "percent_of_channels_reflected": 50.4, "program's_estimate_of_the_k_sum's_error_in_the_conductance_percent": 0.8}, "PBEsol": {"specific_resistance_fOhm_m2": 1.13, "conductance_per_fOhm_m2": 0.4514, "perfect_crystal's_ballistic_conductance_per_fOhm_m2": 0.922, "percent_of_channels_reflected": 51.0, "program's_estimate_of_the_k_sum's_error_in_the_conductance_percent": 0.7}, "LAK": {"specific_resistance_fOhm_m2": 1.38, "conductance_per_fOhm_m2": 0.3643, "perfect_crystal's_ballistic_conductance_per_fOhm_m2": 0.731, "percent_of_channels_reflected": 50.2, "program's_estimate_of_the_k_sum's_error_in_the_conductance_percent": 0.7}, "PBEsol+SOC": {"specific_resistance_fOhm_m2": 1.33, "conductance_per_fOhm_m2": 0.3838, "perfect_crystal's_ballistic_conductance_per_fOhm_m2": 0.782, "percent_of_channels_reflected": 50.9, "program's_estimate_of_the_k_sum's_error_in_the_conductance_percent": 0.9}}, "clean_boundary's_specific_resistance_fOhm_m2": {"r²SCAN": 0.996, "PBEsol": 0.964, "LAK": 1.11, "PBEsol+SOC": 1.19}, "added_resistance_fOhm_m2": {"r²SCAN": 0.214, "PBEsol": 0.167, "LAK": 0.27, "PBEsol+SOC": 0.14}, "added_as_percent_of_the_clean": {"r²SCAN": 21, "PBEsol": 17, "LAK": 25, "PBEsol+SOC": 12}, "agreement": "All 4 methods with a value have it raise the resistance, by 12% to 25%.", "in_r²SCAN": {"guest's_neighbours_within_1.25_times_its_shortest_bonds_A": {"W": [2.58, 2.65, 2.65, 2.68, 2.71, 2.77, 2.85, 2.85, 3.03, 3.12, 3.12]}, "widening_over_the_clean_boundary_A": -0.05, "grains'_slide_from_the_start_A": 0.04, "largest_change_in_a_distance_under_3.5_A_from_the_start_A": 0.03, "guest's_Bader_charge_e": -0.98}, "notes_on_the_results": {"doubts": ["The methods differ by more than twofold on what the guest adds, so its size is unsettled.", "In r²SCAN and PBEsol and LAK and PBEsol+SOC this cell or the clean one lacks the second, refined self-consistent run, so their difference is less sure.", "In the transmission's longer slab r²SCAN leaves a force of 0.11 eV/Å on a relaxed atom."]}}, {"guests_per_nm2": 2.71, "guests'_spacing_along_their_rows_and_between_those_A": [5.3, 7.0], "doubts": ["Some of these results are doubtful; see the notes after them."], "results": {"r²SCAN": {"specific_resistance_fOhm_m2": 1.42, "conductance_per_fOhm_m2": 0.3818, "perfect_crystal's_ballistic_conductance_per_fOhm_m2": 0.837, "percent_of_channels_reflected": 54.4, "program's_estimate_of_the_k_sum's_error_in_the_conductance_percent": 0.7}, "PBEsol": {"specific_resistance_fOhm_m2": 1.32, "conductance_per_fOhm_m2": 0.4155, "perfect_crystal's_ballistic_conductance_per_fOhm_m2": 0.922, "percent_of_channels_reflected": 54.9, "program's_estimate_of_the_k_sum's_error_in_the_conductance_percent": 0.7}, "LAK": {"specific_resistance_fOhm_m2": 1.58, "conductance_per_fOhm_m2": 0.3392, "perfect_crystal's_ballistic_conductance_per_fOhm_m2": 0.732, "percent_of_channels_reflected": 53.6, "program's_estimate_of_the_k_sum's_error_in_the_conductance_percent": 0.7}, "PBEsol+SOC": {"specific_resistance_fOhm_m2": 1.59, "conductance_per_fOhm_m2": 0.348, "perfect_crystal's_ballistic_conductance_per_fOhm_m2": 0.782, "percent_of_channels_reflected": 55.5, "program's_estimate_of_the_k_sum's_error_in_the_conductance_percent": 0.8}}, "clean_boundary's_specific_resistance_fOhm_m2": {"r²SCAN": 0.996, "PBEsol": 0.964, "LAK": 1.11, "PBEsol+SOC": 1.19}, "added_resistance_fOhm_m2": {"r²SCAN": 0.429, "PBEsol": 0.359, "LAK": 0.48, "PBEsol+SOC": 0.41}, "added_as_percent_of_the_clean": {"r²SCAN": 43, "PBEsol": 37, "LAK": 43, "PBEsol+SOC": 34}, "agreement": "All 4 methods with a value have it raise the resistance, by 34% to 43%.", "in_r²SCAN": {"guest's_neighbours_within_1.25_times_its_shortest_bonds_A": {"W": [2.54, 2.63, 2.64, 2.71, 2.74, 2.75, 2.76, 2.81, 3.03, 3.1, 3.11]}, "widening_over_the_clean_boundary_A": -0.1, "grains'_slide_from_the_start_A": 0.14, "largest_change_in_a_distance_under_3.5_A_from_the_start_A": 0.08, "guest's_Bader_charge_e": -0.98}, "notes_on_the_results": {"doubts": ["In r²SCAN and PBEsol and LAK and PBEsol+SOC this cell or the clean one lacks the second, refined self-consistent run, so their difference is less sure.", "In the transmission's longer slab r²SCAN leaves a force of 0.11 eV/Å on a relaxed atom."]}}, {"guests_per_nm2": 8.13, "guests'_spacing_along_their_rows_and_between_those_A": [2.7, 4.5], "doubts": ["Some of these results are doubtful; see the notes after them."], "results": {"r²SCAN": {"specific_resistance_fOhm_m2": 1.93, "conductance_per_fOhm_m2": 0.3199, "perfect_crystal's_ballistic_conductance_per_fOhm_m2": 0.838, "percent_of_channels_reflected": 61.8, "program's_estimate_of_the_k_sum's_error_in_the_conductance_percent": 0.7}, "PBEsol": {"specific_resistance_fOhm_m2": 1.81, "conductance_per_fOhm_m2": 0.3451, "perfect_crystal's_ballistic_conductance_per_fOhm_m2": 0.922, "percent_of_channels_reflected": 62.6, "program's_estimate_of_the_k_sum's_error_in_the_conductance_percent": 0.7}, "LAK": {"specific_resistance_fOhm_m2": 2.11, "conductance_per_fOhm_m2": 0.2874, "perfect_crystal's_ballistic_conductance_per_fOhm_m2": 0.732, "percent_of_channels_reflected": 60.7, "program's_estimate_of_the_k_sum's_error_in_the_conductance_percent": 0.7}, "PBEsol+SOC": {"specific_resistance_fOhm_m2": 2.0, "conductance_per_fOhm_m2": 0.3048, "perfect_crystal's_ballistic_conductance_per_fOhm_m2": 0.783, "percent_of_channels_reflected": 61.0, "program's_estimate_of_the_k_sum's_error_in_the_conductance_percent": 0.8}}, "clean_boundary's_specific_resistance_fOhm_m2": {"r²SCAN": 0.996, "PBEsol": 0.964, "LAK": 1.11, "PBEsol+SOC": 1.19}, "added_resistance_fOhm_m2": {"r²SCAN": 0.938, "PBEsol": 0.849, "LAK": 1.01, "PBEsol+SOC": 0.81}, "added_as_percent_of_the_clean": {"r²SCAN": 94, "PBEsol": 88, "LAK": 91, "PBEsol+SOC": 68}, "agreement": "All 4 methods with a value have it raise the resistance, by 68% to 94%.", "in_r²SCAN": {"guest's_neighbours_within_1.25_times_its_shortest_bonds_A": {"W": [2.52, 2.52, 2.61, 2.64, 2.67, 2.69, 2.69], "P": [2.74, 2.74]}, "widening_over_the_clean_boundary_A": -0.35, "grains'_slide_from_the_start_A": 0.91, "largest_change_in_a_distance_under_3.5_A_from_the_start_A": 0.44, "guest's_Bader_charge_e": -0.81}, "notes_on_the_results": {"doubts": ["From its start at the searched site the grains slid by 0.9 Å, and neighbours' distances changed by up to 0.4 Å. So the boundary has changed its form, and the added resistance includes that.", "In r²SCAN and PBEsol and LAK and PBEsol+SOC this cell or the clean one lacks the second, refined self-consistent run, so their difference is less sure.", "In the transmission's longer slab r²SCAN leaves a force of 0.12 eV/Å on a relaxed atom."]}}], "the_boundary": {"about": "In r²SCAN, for the clean boundary in the periodic bicrystal. A bond joins atoms within 3.83 Å. An atom is disturbed if its neighbours lie, as a root mean square, over a tenth of the shortest bond from their places in either grain.", "lattice_constants_A": [3.169, 3.169, 3.169], "energy_J_m2": 0.831, "excess_volume_A3_per_A2": 0.09, "repeat's_area_A2": 12.3, "the_boundary's_plane_is": "a mirror", "disturbed_atoms_per_nm2": 24.4, "net_bonds_missing_per_nm2": 8.1, "shortest_distances_A": {"bicrystal": {"W–W": 2.72}, "bulk": {"W–W": 2.74}}}, "structure_at_8.13_guests_per_nm2": {"guest's_place_among_the_atoms_between_counted_from_0": 6, "repeat_in_the_plane_A": [[4.4816, 0.0, 0.0], [0.0, 2.7444, 0.0]], "lower_crystal": {"fills_the_heights_below_A": 3.291, "vectors_A": [[0.0, 2.7444, 0.0], [-4.4816, 0.0, 0.0], [2.2408, -0.9148, 1.2937]], "atoms_A": [["W", 2.241, 1.323, 6.526]]}, "atoms_between_A": [["W", 2.241, 0.417, 3.945], ["W", 0.0, 2.246, 5.229], ["W", 2.241, 1.322, 6.536], ["W", 0.0, 0.415, 7.784], ["W", 2.24, 2.305, 9.156], ["W", -0.001, 1.253, 10.322], ["P", 2.24, 0.959, 11.43], ["W", 0.0, 0.395, 12.806], ["W", 2.241, 1.303, 14.02], ["W", 0.0, 2.249, 15.354], ["W", 2.24, 0.409, 16.607], ["W", -0.001, 1.339, 17.914], ["W", 2.24, 2.237, 19.207], ["W", -0.001, 0.409, 20.511], ["W", 2.24, 1.33, 21.795]], "upper_crystal": {"fills_the_heights_above_A": 22.443, "vectors_A": [[0.0, -2.7444, 0.0], [4.4816, 0.0, 0.0], [-2.2408, 0.9148, 1.2937]], "atoms_A": [["W", 2.24, 2.243, 19.209]]}}, "run_times": ["r²SCAN relaxation between two leads, in our DFT code, 2 runs (25 atoms): 31 to 94 s each on 16 vCPUs (AMD EPYC, Intel Xeon 6975P-C).", "r²SCAN relaxation of a bicrystal and its third vector, in our DFT code (120 atoms): 13 s on one H100.", "r²SCAN relaxation of a bicrystal and its third vector, in our DFT code (120 atoms): 101 s on 32 vCPUs (Intel Xeon).", "r²SCAN relaxation between two leads, in our DFT code, 2 runs (75 to 150 atoms): 12 to 18 s each on one H100.", "r²SCAN transmission in our DFT code, 2 runs (117 to 234 atoms): 141 to 231 s each on one H100.", "PBEsol transmission in our DFT code, 2 runs (117 to 234 atoms): 131 to 199 s each on one H100.", "LAK transmission in our DFT code, 2 runs (117 to 234 atoms): 207 to 351 s each on one H100.", "PBEsol+SOC transmission in our DFT code, 4 runs (39 to 234 atoms): 74 to 1,235 s each on one H100.", "r²SCAN transmission in our DFT code, 2 runs (39 atoms): 390 to 996 s each on 16 vCPUs (AMD EPYC 9755, Intel Xeon 6975P-C).", "PBEsol transmission in our DFT code, 2 runs (39 atoms): 310 to 1,083 s each on 16 vCPUs (Intel Xeon 6975P-C).", "LAK transmission in our DFT code, 2 runs (39 atoms): 623 to 1,547 s each on 16 vCPUs (AMD EPYC, AMD EPYC 9755).", "r²SCAN relaxation of a bicrystal and its third vector, in our DFT code, 4 runs (20 to 60 atoms): 28 to 177 s each on 16 vCPUs (AMD EPYC, AMD EPYC 9755)."]}